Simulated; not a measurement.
{"formula": "HfTiCo2Ir2Zn2", "space_group": "P-4m2", "property": "a calculation that gave no result", "of": {"calculation": "magnetocrystalline anisotropy", "settings": {"functional": "r2SCAN", "self-consistent": false}}, "method": {"name": "magnetocrystalline anisotropy, for the crystal as relaxed in r²SCAN", "program": "dft"}, "notes": ["The remaining notes are on the crystal's structure and ground state.", "r²SCAN puts the magnetic metals Cr, Fe and Co too low in energy beside many of their compounds, so one that has been made can seem unstable, most of all where that element is among its competing phases.", "r²SCAN can give a metal moments that are too large, or that the real one lacks, and can choose the wrong order."], "structure": {"cell": {"a": 4.303, "c": 6.044}, "sites": [["Hf", "1a", 0, 0, 0], ["Ti", "1c", 0.5, 0.5, 0.5], ["Co", "2g", 0, 0.5, 0.2601], ["Ir", "2g", 0, 0.5, 0.7395], ["Zn", "1b", 0.5, 0.5, 0], ["Zn", "1d", 0, 0, 0.5]], "relaxed_in": "r²SCAN", "starting_structure": "a calculated one from the Open Quantum Materials Database"}, "ground_state": {"method": "r²SCAN", "program": "dft", "energy_above_hull_meV_per_atom": 48, "magnetic_order": "antiferromagnetic"}, "notes_on_the_results": {"notes": ["The anisotropy is not settled, since the spins' response to spin–orbit coupling comes out unstable. An unstable response may be the method's fault, or the calculated collinear order may be no minimum."]}, "run_times": {"this_calculation": ["r²SCAN single point with force-theorem magnetic anisotropy, stopped by an error, 3 runs (16 atoms, 6×6×6 k-mesh, spin-polarised): 2.5 to 6.3 min each on 16 vCPUs (AMD EPYC), summing to 12 min."]}}